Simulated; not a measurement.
{"formula": "TbAuAl", "space_group": "Pnma", "property": "Mössbauer parameters", "of": {"nucleus": "197Au"}, "method": {"name": "r²SCAN", "program": "our DFT code", "known_error": "Those of linear gold(I) were 11 to 38% too small, and those of square-planar gold(III) up to 1.9 mm/s off, most of all where the measured one is near zero."}, "notes": ["Spin–orbit coupling is left out, which can move the gradients at and beside Au. In our tests it moved some heavy elements' by next to nothing, and Bi's in Bi₂Se₃ by over half.", "Where the asymmetry is near 1, the signs and Vzz's axis say little.", "The line was fitted to shifts from −1.47 to +2.45 mm/s, so one outside that range may be further off.", "The remaining notes are on the crystal's structure and ground state.", "Tb is calculated as trivalent, with its 4f electrons held in the core, so their moment and levels are left out. Its PAW file is pslibrary's, regenerated with an added f projector that was set by agreement with VASP.", "The ground state's values with spin–orbit coupling are our DFT code's without it, plus the changes that VASP finds in r²SCAN, since our DFT code can't add it with our PAW files that hold 4f electrons in the core."], "caution": "The crystal's structure or ground state is in some doubt; see the notes after the results.", "structure": {"cell": {"a": 7.23, "b": 4.453, "c": 7.749}, "sites": [["Tb", "4c", 0.0082, 0.25, 0.1975], ["Au", "4c", 0.2884, 0.25, 0.9059], ["Al", "4c", 0.1729, 0.25, 0.5787]], "relaxed_in": "r²SCAN", "starting_structure": "a calculated one from the Materials Project"}, "values": {"sites": {"Au": {"isomer_shift_mm_per_s": null, "quadrupole_splitting_mm_per_s": 1.21, "Vzz_1e21_V_per_m2": 10.3, "asymmetry": 0.84, "Vzz_axis": "along a (towards a neighbouring Al)"}}}, "ground_state": {"method": "r²SCAN", "program": "our DFT code", "energy_above_hull_meV_per_atom": 0, "magnetic_order_without_4f_moments": "none"}, "notes_on_the_results": {"notes": ["The parameters are for atoms at rest. Velocities are for the γ ray of 77.3 keV. The splitting has the sign of eQVzz, for the ground level's tabulated quadrupole moment Q of +547 mb (Stone, IAEA, INDC(NDS)-0833, 2021).", "At Au the isomer shift comes out as +5.11 mm/s.", "By Löwdin's projections in our DFT code, Au's d orbitals hold 9.50 electrons, and dxy + dx²−y² − (dxz + dyz)/2 − dz² is −0.02, with z along the axis of Vzz. These counts move charge from anions to cations, so they compare only between sites with like neighbours, and to about 0.03 electron. A positive imbalance makes Vzz more positive, but uneven p orbitals, which aren't counted, often outweigh it.", "The isomer shift is against a source in Pt, from the density at the nucleus by a straight line that is fitted to the measured shifts of 12 sites. It misses those by nearly a fifth of their range, so the shift isn't given as a value. Any hyperfine field from the 4f moments of Tb is left out.", "The remaining notes are on the crystal's structure and ground state.", "Only estimates put some other structures of this formula higher, so one may still be lower. They rest partly on a stored DFT result in VASP's r²SCAN, shifted by a fit to the scale of our DFT code's r²SCAN, and partly on a structure that a learned potential relaxed, and DFT didn't."]}, "run_times": {"this_property": ["Our DFT code, r²SCAN single point with electric field gradients (12 atoms, 720 k-points): 93 s on 4 vCPUs (Intel Xeon).", "Our DFT code, r²SCAN single point with electric field gradients on a coarser k-mesh as a check (12 atoms, 360 k-points): 62 s on 4 vCPUs (Intel Xeon).", "Our DFT code, r²SCAN single point (12 atoms, 360 k-points): 13 s on 16 vCPUs (AMD EPYC).", "Together these used 14 vCPU-minutes."]}}